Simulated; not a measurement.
{"formula": "TlBr", "space_group": "Pm-3m", "property": "the optical frequencies, with the atoms that move in each", "method": {"name": "lattice dynamics at Γ, starting from the crystal as relaxed in vdW-DF-cx", "program": "VASP 6.6.1", "run_in": "vdW-DF-cx", "as_run": ["VASP calculated the vibrations at Γ from displacements in vdW-DF-cx, for the relaxed crystal."], "in_general": "The harmonic frequencies at the zone centre of the primitive cell are calculated in the ground state's own method and magnetic order, for a metal or an insulator. They leave out the longitudinal shift, anharmonicity and the rest of the zone, so they can't show that a crystal is stable. Against 15 or more crystals' measurements, r²SCAN's and HSE06's highest frequency was typically 2 or 3% off, more if soft. Our DFT code gives the force constants, or VASP the forces on displaced atoms, from which our own scripts take them. The scripts impose the crystal's symmetry and the acoustic sum rule, and find the modes."}, "notes": ["VASP calculated the vibrations at Γ from displacements in vdW-DF-cx, for the relaxed crystal."], "values": {"lowest_optical_vibration_at_Γ_in_cm⁻¹": 46, "highest_vibration_at_Γ_without_the_longitudinal_shift_in_cm⁻¹": 46}, "structure": {"cell": {"a": 3.93}, "sites": [["Tl", "1a", 0, 0, 0], ["Br", "1b", 0.5, 0.5, 0.5]], "relaxed_in": "vdW-DF-cx", "starting_structure": "a measured one from the Crystallography Open Database"}, "notes_on_the_results": {"notes": ["Optical vibrations at Γ in cm⁻¹: 46 (×3). Its kinetic energy is 72% Br and 28% Tl. In a polar crystal these are the transverse frequencies.", "Each element's frequency in cm⁻¹, if one of its atoms moved in every primitive cell, all in step, with the other atoms held, as a root mean square over sites and directions: Tl 25 and Br 39. That leaves out the forces between an atom and its own copies, the nearest 3.9 Å away, so an atom that moved alone could be far faster. The root mean square of all the frequencies at Γ, with the three acoustic ones as zero, is 33 cm⁻¹."]}, "run_times": {"this_calculation": ["VASP, vdW-DF-cx forces in one displaced cell for Γ phonons, 2 runs (2 atoms, 256 k-points): 18 to 20 s each on 16 vCPUs (AMD EPYC)."]}}